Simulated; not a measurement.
{"formula": "BN", "space_group": "F-43m", "property": "a dopant's or impurity's charge states, levels and formation energy", "of": {"defect": "Na on B's site"}, "series": ["Guests on B's site in BN (F-43m)", "Na on B's site in different crystals"], "results": {"r²SCAN": {"method": {"name": "r²SCAN supercell at one k-point, searched from several starting structures in PBEsol, corrected for its size, and set against HSE06's band edges, with the energies of the states that are stable or nearly so from a larger supercell of 280 atoms", "program": "VASP 6.6.1 for the supercells and the alignment of the band edges, and our DFT code for the host's permittivities, gap in HSE06 and competing phases, with our own scripts for the search, the relaxations and the size correction", "known_error": "As it's run here, against 16 measured levels of s and p elements on a site (12 in Si or Ge), this method was 0.09 eV off on average, or 7% of the gap (34% at worst), where guessing mid-gap is 31% off. That passed our mark. It gave no value for 2 more. The tests of the method as it's run here weren't blind: the calculation, and our rules for which values count, were refined after results on those cases had been seen, though nothing was fitted to them. Localised holes have come out as much as 0.8 eV too deep, which for Zn in Ga₂O₃ was 108% of the measured depth. Formation energies were checked only for 8 interstitial 3d metals in Si, and were 0.43 eV (16%) from measured ones on average, and mostly too low.", "formation_energies": "They are VASP's, all lowered by 0.11 eV, which is our DFT code's difference from it on single points at a charge of −2, each with its own elements. That is because VASP's PAW files here are lighter."}, "values": {"host_band_gap_in_HSE06_eV": 5.79, "stable_charges": [0, -1, -2], "further_charges_may_be_stable": true, "transition_levels": [{"charges": "0/-1", "above_valence_band_eV": null, "below_conduction_band_eV": null}, {"charges": "-1/-2", "rests_on": "the carrier's orbital in the distorted cell without it, which avoids self-interaction", "above_valence_band_eV": 2.85, "below_conduction_band_eV": 2.94, "kind": "hole localised at the defect"}], "formation_energy_with_fermi_level_at_valence_band_top_eV": {"0": null, "-1": 11.27, "-2": 14.12}, "formation_energy_with_fermi_level_in_mid_gap_eV": 8.34, "growth_for_these_energies": {"favours_the_defect": "most", "chemical_potentials_from_elements_at_0_K_eV": {"Na": -0.07, "B": -1.6}, "in_equilibrium_with": ["N₂ gas at 1000 K and 1 bar", "solid Na₃BN₂ from the Materials Project"]}, "unpaired_electrons": {"0": 2, "-1": 1, "-2": 0}, "capture_of_a_carrier": {"charge_before": -1, "captures": "electron", "zero_phonon_line_eV": 2.94, "relaxation_energy_eV": 0.66, "mean_phonon_energy_meV": 129, "huang_rhys_factor": 5.1, "classical_barrier_to_nonradiative_capture_eV": 1.98, "emission_peak_if_radiative_eV": 2.28, "emission_width_at_300_K_eV": 0.69}}, "bader_charges": {"method": "Bader's partition of r²SCAN's density in our DFT code, on VASP's structures and spins, in units of e. They are usually much smaller than formal charges.", "by_the_cell's_charge": {"+1": {"guest": 0.8, "atom_that_it_replaces": 2.26, "nearest_neighbours": [{"element": "N", "count": 4, "mean_charge": -1.91, "in_the_perfect_crystal": -2.26}]}, "0": {"guest": 0.8, "atom_that_it_replaces": 2.26, "nearest_neighbours": [{"element": "N", "count": 4, "mean_charge": -2.05, "in_the_perfect_crystal": -2.26}]}, "−2": {"guest": 0.79, "atom_that_it_replaces": 2.26, "nearest_neighbours": [{"element": "N", "count": 4, "mean_charge": -2.32, "in_the_perfect_crystal": -2.26}]}}}, "second_code": {"method": "Our DFT code repeated the stable states in r²SCAN as single points on VASP's structures and spins, with its own PAW files and its own energies of the elements. It then searched each for a lower electronic state, with the spin free and the atoms held. The structures, the band edges, any change in a larger supercell and any hydrogen-like estimate are taken from the first calculation, so those aren't checked. For a localised carrier only the closed shell at its structure was repeated, since its energy is taken from that.", "levels_above_valence_band": {"(−1/−2)": {"VASP_eV": 2.85, "dft_eV": 2.83, "difference_as_percent_of_the_gap": -0.3}}, "formation_energy_from_the_elements_in_mid_gap": {"VASP_eV": 9.98, "dft_eV": 9.87, "difference_as_percent": -1.1}, "search_by_charge": {"+1": "It found no state more than 0.05 eV lower.", "0": "It found no state more than 0.05 eV lower.", "−2": "It found no state more than 0.05 eV lower."}}}, "HSE06": {"method": {"name": "HSE06 supercell at one k-point, with the atoms relaxed from where r²SCAN left them after a search in PBEsol, and corrected for its size, with r²SCAN's changes of energy in a larger supercell of 280 atoms", "program": "Our DFT code, after the semilocal runs in VASP 6.6.1, with our own scripts for the search, the relaxations and the size correction", "known_error": "As it's run here, against 18 measured levels of s and p elements on a site (13 in Si or Ge), this method was 0.08 eV off on average, or 9% of the gap (36% at worst), and mostly too high, where guessing mid-gap is 32% off. That passed our mark. The tests of the method as it's run here weren't blind: the calculation, and our rules for which values count, were refined after results on those cases had been seen, though nothing was fitted to them. It usually binds a localised hole less deeply than the study in r²SCAN does."}, "values": {"host_band_gap_eV": 5.79, "stable_charges": null, "transition_levels": [{"charges": "+1/0", "above_valence_band_eV": null, "below_conduction_band_eV": null}, {"charges": "0/-1", "above_valence_band_eV": null, "below_conduction_band_eV": null}, {"charges": "-1/-2", "above_valence_band_eV": 2.29, "below_conduction_band_eV": 3.5}], "capture_of_a_carrier": {"charge_before": -1, "captures": "electron", "zero_phonon_line_eV": 3.5, "relaxation_energy_eV": 0.63, "mean_phonon_energy_meV": 131, "huang_rhys_factor": 4.8, "classical_barrier_to_nonradiative_capture_eV": 3.24, "emission_peak_if_radiative_eV": 2.86, "emission_width_at_300_K_eV": 0.68}}}, "DD-RSH-CAM": {"method": {"name": "DD-RSH-CAM supercell at one k-point, with the atoms relaxed from where r²SCAN left them after a search in PBEsol, and corrected for its size, with r²SCAN's changes of energy in a larger supercell of 280 atoms", "program": "Our DFT code, after the semilocal runs in VASP 6.6.1, with our own scripts for the search, the relaxations and the size correction", "known_error": "As it's run here, against 16 measured levels of s and p elements on a site (13 in Si or Ge), this method was 0.10 eV off on average, or 10% of the gap (42% at worst), and mostly too high, where guessing mid-gap is 31% off. That passed our mark. It gave no value for 2 more. The tests of the method as it's run here weren't blind: the calculation, and our rules for which values count, were refined after results on those cases had been seen, though nothing was fitted to them. Localised holes have come out over 1 eV too deep, which for Li in MgO is over 150% of the measured depth."}, "values": {"host_band_gap_eV": 6.54, "stable_charges": null, "transition_levels": [{"charges": "+2/+1", "above_valence_band_eV": null, "below_conduction_band_eV": null}, {"charges": "+1/0", "above_valence_band_eV": null, "below_conduction_band_eV": null}, {"charges": "0/-1", "above_valence_band_eV": null, "below_conduction_band_eV": null}, {"charges": "-1/-2", "above_valence_band_eV": 2.79, "below_conduction_band_eV": 3.75}], "capture_of_a_carrier": {"charge_before": -1, "captures": "electron", "zero_phonon_line_eV": 3.75, "relaxation_energy_eV": 0.71, "mean_phonon_energy_meV": 131, "huang_rhys_factor": 5.5, "classical_barrier_to_nonradiative_capture_eV": 3.22, "emission_peak_if_radiative_eV": 3.03, "emission_width_at_300_K_eV": 0.72}}}}, "agreement": "This defect has no settled list of stable charges in HSE06 or DD-RSH-CAM, so the functionals aren't compared on those, or on whether it has donor or acceptor levels. The one level that can be compared is (−1/−2): r²SCAN, HSE06 and DD-RSH-CAM put it 49%, 40% and 43% of the way up their gaps, and differ by 9% of the gap. Levels that aren't settled in r²SCAN, HSE06 and DD-RSH-CAM are left out of this comparison, and may differ more. These results aren't independent: the hybrids start from r²SCAN's structures and spins, or from each other's, and try no other charge, and r²SCAN takes HSE06's band edges.", "formation_energy_from_the_elements_in_mid_gap": {"about": "The guest comes from its element at 0 K, and any atom that it replaces returns to its own, so no compound limits their chemical potentials. The Fermi level is in the middle of HSE06's gap, and each method has its own lowest charge there. The elements have r²SCAN's structures and magnetic orders in each method, but for weak moments and moves worth under 0.05 eV, and any change that r²SCAN found in a larger supercell is added in each. Unless it's noted otherwise, the r²SCAN and rev-vdW-DF2 values are VASP's, shifted by our DFT code's difference from it on single points in r²SCAN. The HSE06 value comes from the same code and supercells as its levels, with no dispersion forces. The rev-vdW-DF2 value comes from single points in VASP on r²SCAN's structures and spins, at each charge within 0.5 eV of the lowest in r²SCAN. HSE06's and rev-vdW-DF2's formation energies haven't been checked against measurements.", "r²SCAN": {"program": "VASP, shifted towards our DFT code", "charge": -2, "energy_eV": 9.87}, "HSE06": {"no_value": "It isn't settled in this method."}, "rev-vdW-DF2": {"program": "VASP, shifted towards our DFT code", "charge": -2, "energy_eV": 9.85}, "agreement": {"on_the_sign": "they agree", "spread_eV": 0.02, "spread_as_percent_of_the_mean_size": 0}}, "explaining_quantities": {"about": "These are for the first supercell, and the charges that came out stable, except those whose energy is only an estimate. Each functional relaxes from the last one's structure, and stops once it's predicted to gain under 8 meV more (16 in r²SCAN, after its first step), so distances may be a few hundredths of an Å off its own minimum, or still the last one's. One k-point can split bonds that should be equal, by as much as 6% for a soft centre in a narrow gap, and so a splitting of that size doesn't show a real distortion. A guest's move off its site may be false too. Orbitals are Kohn–Sham ones at the supercell's one k-point, which misses the band edges, and count from that functional's own valence-band top with no correction for the cell's charge, so they aren't transition levels. The nearest atoms needn't all be bonded.", "host_band_edges_on_r²SCAN's_structure_with_the_mean_potentials_aligned": {"r²SCAN": {"valence_band_top_eV": 0.0, "conduction_band_bottom_eV": 4.98}, "HSE06": {"valence_band_top_eV": -0.7, "conduction_band_bottom_eV": 5.09}}, "host_static_permittivity_in_r²SCAN_principal_values": [6.9, 6.9, 6.9], "r²SCAN": {"moments_and_shares": "within VASP's atomic spheres", "nearest_atoms_of_the_replaced_atom_Å": {"N": [1.56, 1.56, 1.56, 1.56]}, "by_charge": {"+1": {"is_settled": false, "nearest_atoms_Å": {"N": [1.89, 1.9, 1.9, 1.9]}, "guest_off_its_site_Å": 0.05, "largest_move_of_a_host_atom_Å": 0.36, "the_cell's_moment_μB": 3, "moment_on_the_guest_μB": 0.07, "highest_filled_orbital": {"eV": -0.09, "percent_on_the_guest": 1}, "lowest_empty_orbital": {"eV": 0.78, "percent_on_the_guest": 6}}, "0": {"is_settled": false, "nearest_atoms_Å": {"N": [1.88, 1.88, 1.89, 1.89]}, "guest_off_its_site_Å": 0.06, "largest_move_of_a_host_atom_Å": 0.35, "the_cell's_moment_μB": 2, "moment_on_the_guest_μB": 0.04, "highest_filled_orbital": {"eV": 0.69, "percent_on_the_guest": 5}, "lowest_empty_orbital": {"eV": 1.12, "percent_on_the_guest": 4}}, "-1": {"nearest_atoms_Å": {"N": [1.84, 1.89, 1.9, 1.9]}, "guest_off_its_site_Å": 0.14, "largest_move_of_a_host_atom_Å": 0.41, "percent_of_the_trapped_carrier_on_the_guest": 6}, "-2": {"nearest_atoms_Å": {"N": [1.86, 1.87, 1.87, 1.87]}, "guest_off_its_site_Å": 0.01, "largest_move_of_a_host_atom_Å": 0.31, "the_cell's_moment_μB": 0, "highest_filled_orbital": {"eV": 1.5, "percent_on_the_guest": 4}, "lowest_empty_orbital": {"eV": 5.91, "percent_on_the_guest": 0}}}}, "HSE06": {"moments_and_shares": "Hirshfeld's and Voronoi's, in our DFT code", "nearest_atoms_of_the_replaced_atom_Å": {"N": [1.56, 1.56, 1.56, 1.56]}, "by_charge": {"+1": {"is_settled": false, "nearest_atoms_Å": {"N": [1.9, 1.9, 1.92, 1.92]}, "guest_off_its_site_Å": 0.06, "largest_move_of_a_host_atom_Å": 0.37, "the_cell's_moment_μB": 3, "moment_on_the_guest_μB": 0.11, "highest_filled_orbital": {"eV": 0.09, "percent_on_the_guest": 8}, "lowest_empty_orbital": {"eV": 1.69, "percent_on_the_guest": 5}}, "0": {"is_settled": false, "nearest_atoms_Å": {"N": [1.88, 1.88, 1.91, 1.91]}, "guest_off_its_site_Å": 0.11, "largest_move_of_a_host_atom_Å": 0.38, "the_cell's_moment_μB": 2, "moment_on_the_guest_μB": 0.07, "highest_filled_orbital": {"eV": 0.79, "percent_on_the_guest": 5}, "lowest_empty_orbital": {"eV": 1.87, "percent_on_the_guest": 5}}, "-1": {"is_settled": false, "nearest_atoms_Å": {"N": [1.85, 1.89, 1.9, 1.9]}, "guest_off_its_site_Å": 0.13, "largest_move_of_a_host_atom_Å": 0.41, "the_cell's_moment_μB": 1, "moment_on_the_guest_μB": 0.04, "highest_filled_orbital": {"eV": 1.26, "percent_on_the_guest": 4}, "lowest_empty_orbital": {"eV": 2.32, "percent_on_the_guest": 5}}, "-2": {"is_settled": false, "nearest_atoms_Å": {"N": [1.88, 1.88, 1.88, 1.88]}, "guest_off_its_site_Å": 0.0, "largest_move_of_a_host_atom_Å": 0.32, "the_cell's_moment_μB": 0, "highest_filled_orbital": {"eV": 1.44, "percent_on_the_guest": 4}, "lowest_empty_orbital": {"eV": 6.74, "percent_on_the_guest": 0}}}}, "DD-RSH-CAM": {"moments_and_shares": "Hirshfeld's and Voronoi's, in our DFT code", "nearest_atoms_of_the_replaced_atom_Å": {"N": [1.56, 1.56, 1.56, 1.56]}, "by_charge": {"+2": {"is_settled": false, "nearest_atoms_Å": {"N": [1.92, 1.92, 1.93, 1.93]}, "guest_off_its_site_Å": 0.01, "largest_move_of_a_host_atom_Å": 0.36, "the_cell's_moment_μB": 2, "moment_on_the_guest_μB": 0.08, "highest_filled_orbital": {"eV": -0.36, "percent_on_the_guest": 0}, "lowest_empty_orbital": {"eV": 2.14, "percent_on_the_guest": 8}}, "+1": {"is_settled": false, "nearest_atoms_Å": {"N": [1.89, 1.89, 1.92, 1.92]}, "guest_off_its_site_Å": 0.08, "largest_move_of_a_host_atom_Å": 0.37, "the_cell's_moment_μB": 3, "moment_on_the_guest_μB": 0.11, "highest_filled_orbital": {"eV": 0.34, "percent_on_the_guest": 9}, "lowest_empty_orbital": {"eV": 2.71, "percent_on_the_guest": 5}}, "0": {"is_settled": false, "nearest_atoms_Å": {"N": [1.87, 1.87, 1.92, 1.92]}, "guest_off_its_site_Å": 0.16, "largest_move_of_a_host_atom_Å": 0.39, "the_cell's_moment_μB": 2, "moment_on_the_guest_μB": 0.07, "highest_filled_orbital": {"eV": 0.7, "percent_on_the_guest": 5}, "lowest_empty_orbital": {"eV": 2.89, "percent_on_the_guest": 6}}, "-1": {"is_settled": false, "nearest_atoms_Å": {"N": [1.85, 1.89, 1.9, 1.9]}, "guest_off_its_site_Å": 0.13, "largest_move_of_a_host_atom_Å": 0.42, "the_cell's_moment_μB": 1, "moment_on_the_guest_μB": 0.04, "highest_filled_orbital": {"eV": 1.18, "percent_on_the_guest": 4}, "lowest_empty_orbital": {"eV": 3.43, "percent_on_the_guest": 6}}, "-2": {"is_settled": false, "nearest_atoms_Å": {"N": [1.87, 1.87, 1.88, 1.88]}, "guest_off_its_site_Å": 0.0, "largest_move_of_a_host_atom_Å": 0.31, "the_cell's_moment_μB": 0, "highest_filled_orbital": {"eV": 1.37, "percent_on_the_guest": 4}, "lowest_empty_orbital": {"eV": 7.52, "percent_on_the_guest": 0}}}}}, "structure": {"host": {"relaxed_in": "r²SCAN", "relaxed_by": "our DFT code", "cell": {"a": 3.61}, "sites": [["B", "4a", 0, 0, 0], ["N", "4c", 0.25, 0.25, 0.25]], "starting_structure": "a measured one from the Crystallography Open Database"}, "defect_in_r²SCAN": {"supercell_vectors_Å": [[-7.219, 0.0, 7.219], [0.0, 7.219, 7.219], [-7.219, 7.219, 0.0]], "the_16_nearest_atoms_from_the_guest_by_charge_Å": {"+1, not settled": [["N", -1.1, 1.1, -1.06], ["N", 1.11, -1.11, -1.06], ["N", 1.08, 1.08, 1.13], ["N", -1.08, -1.09, 1.13], ["B", -1.84, 0.0, -1.79], ["B", 0.0, 1.84, -1.79], ["B", 1.84, -0.01, -1.79], ["B", 0.01, -1.84, -1.79], ["B", 1.83, 1.83, 0.06], ["B", -1.83, -1.83, 0.06], ["B", -1.84, 1.84, 0.04], ["B", 1.84, -1.84, 0.04], ["B", -1.83, -0.02, 1.88], ["B", 0.01, 1.83, 1.88], ["B", 1.83, 0.01, 1.88], ["B", -0.01, -1.83, 1.88]], "0, not settled": [["N", -1.1, -1.11, 1.04], ["N", 1.11, 1.11, 1.04], ["N", 1.07, -1.07, -1.14], ["N", -1.07, 1.07, -1.14], ["B", -1.84, -0.01, 1.77], ["B", 1.84, 0.01, 1.77], ["B", 0.01, 1.84, 1.77], ["B", -0.01, -1.84, 1.77], ["B", -1.82, 1.82, -0.1], ["B", 1.82, -1.82, -0.1], ["B", -1.83, -1.83, -0.06], ["B", 1.83, 1.83, -0.06], ["B", -1.82, 0.03, -1.89], ["B", 1.82, -0.03, -1.89], ["B", 0.03, -1.82, -1.89], ["B", -0.03, 1.82, -1.89]], "-1": [["N", 1.07, 1.07, 1.05], ["N", -1.15, -1.15, 0.98], ["N", 0.99, -1.14, -1.16], ["N", -1.14, 0.99, -1.16], ["B", -0.07, 1.78, 1.76], ["B", 1.78, -0.07, 1.76], ["B", 1.78, 1.77, -0.09], ["B", -1.9, -0.12, 1.72], ["B", -0.12, -1.9, 1.72], ["B", -1.89, 1.73, -0.14], ["B", 1.74, -1.9, -0.14], ["B", -0.12, 1.73, -1.91], ["B", 1.74, -0.12, -1.91], ["B", -1.89, -1.89, -0.06], ["B", -1.88, -0.04, -1.9], ["B", -0.04, -1.88, -1.9]], "-2": [["N", -1.08, -1.08, 1.07], ["N", 1.08, 1.08, 1.07], ["N", 1.08, -1.08, -1.09], ["N", -1.08, 1.08, -1.09], ["B", -1.81, -0.05, 1.81], ["B", -0.05, -1.82, 1.81], ["B", 0.05, 1.82, 1.81], ["B", 1.82, 0.05, 1.81], ["B", -1.81, 1.82, -0.06], ["B", -1.81, -1.81, 0.04], ["B", 1.82, -1.81, -0.06], ["B", 1.82, 1.82, 0.04], ["B", 0.05, -1.81, -1.82], ["B", -1.81, 0.05, -1.82], ["B", 1.82, -0.05, -1.82], ["B", -0.05, 1.82, -1.82]]}}}, "notes": {"on all the methods": ["Charges from +2 to −2 were calculated, in a supercell of 128 atoms whose images lie 10.2 Å apart. There, at one mean-value k-point, away from Γ, VASP relaxed 44 defect structures with PBEsol, and then, with r²SCAN, the best at each charge that the defect held. A relaxation stops, often at its first step in the second functional, once it is predicted to gain under 4 meV more in the first or 8 meV in the second (16 after its first step), and that gain is counted. One that runs out of steps may have up to 50 meV left. The size correction (after Kumagai and Oba) uses a static permittivity of 6.9. Of the structures in PBEsol, 28 began from random distortions, at charges of +2, +1, 0, −1 and −2. Where PBEsol left other forms near the best there, the lowest few were relaxed in r²SCAN too. That stage found no clearly lower state that is counted.", "Only the nearest neighbours are listed, so longer bonds may be left out.", "Every value leaves out spin–orbit coupling, which in r²SCAN hardly changes the host's gap.", "The host was relaxed with its symmetry kept. On a coarser k-mesh that both codes took, VASP's gap with the supercell's PAW files differs from our DFT code's in HSE06 by −0.008 eV (−0.1%), and in DD-RSH-CAM by −0.005 eV (−0.1%).", "DD-RSH-CAM's share of exact exchange comes from the electronic permittivity in r²SCAN, and wasn't made self-consistent. Fitted to the screening in the random-phase approximation on r²SCAN's bands, its inverse range is 1.65 Å⁻¹.", "The search can still miss a lower structure. In 91 settled defects of a random sample, twelve further random starting structures at each charge that they held lowered the least energy at some Fermi level by over 0.1 eV in 11, in r²SCAN's first supercell. The median of those falls was 0.4 eV (17% of the gap), and the largest 1.9 eV. Counting unstable charges too, 27 of 424 states fell by over 0.1 eV. This record's values include no such further random structures.", "To scale any error here, 0.1 eV is 1.7% of this crystal's gap in HSE06. The tests and other runs of ours that the methods' notes cite mostly used earlier builds of the programs."], "on r²SCAN": ["Aligned by the mean electrostatic potential, HSE06's valence-band top lies 0.70 eV below r²SCAN's, and its conduction-band bottom 0.11 eV above r²SCAN's, whose gap is 4.98 eV with the supercell's settings. Unless it is said below, a deep level stays put while those edges move, so its depth changes by that edge's shift.", "With r²SCAN, VASP also relaxed the states that are stable or nearly so in a larger supercell, of 280 atoms whose images lie 13.0 Å apart, and corrected them likewise. That changed their energies by −0.11 eV at +1, +0.06 eV at 0, −0.17 eV at −1, −0.15 eV at −1 with the hole trapped and −0.44 eV at −2. The results include those changes, while the structures are the first cell's. Any other charge takes the change of the nearest one that was repeated without a trapped carrier. Counting from the valence-band top, the first cell alone gave (+1/0) at 1.14 eV; (0/−1) unsettled at 1.93 eV; (−1/−2) at 3.14 eV. Not all of that is settled. A still larger cell might move (+1/0), (−1/−2) and the formation energy by up to as much again, either way.", "At the level (−1/−2) the hole is localised on a single N (one with 3 B and 1 Na neighbours). Its energy is taken from the orbital that it empties, in the distorted cell with that orbital filled, since r²SCAN would spread it out, and moves with the valence-band top from r²SCAN to HSE06.", "At a charge of −2, it has 4 N at 1.87 Å, where B had 4 N at 1.56 Å. At a charge of 0, with two unpaired electrons and 56% of the atoms' spin on four N, it has 4 N at 1.88 Å, where B had 4 N at 1.56 Å. At a charge of +1, with three unpaired electrons and 58% of the atoms' spin on four N, it has 4 N at 1.90 Å, where B had 4 N at 1.56 Å. At a charge of −1 the defect has the localised hole. 57% of its orbital is on one N, with 6% on one Na nearby. The N's 3 bonds to B, of 1.47 Å, lengthen by 0.05 Å, and its bond to Na, of 1.87 Å, shortens by 0.03 Å.", "At a charge of −1 the defect can capture an electron from the conduction-band bottom, which frees 2.94 eV. The atoms then move, by 0.9 amu^½ Å in mass-weighted distance, and give 0.66 eV to phonons, so the emission peaks at 2.28 eV. That relaxation includes its change of +0.03 eV from the first supercell to the larger one in r²SCAN, since that cell changed the two charges' energies unequally. Of the first supercell's 0.63 eV, 0.18 eV is the correction for the cell's size, mostly for the ions' polarisation beyond it. The motion and its forces are only those within the cell. By the forces that set off that motion, the phonons' mean energy is 129 meV, and so the Huang–Rhys factor is 5.1. That makes the band 0.69 eV wide at half its height in the cold, and 0.69 eV at 300 K. The two states' parabolas cross 2.0 eV up, which is the classical barrier to capture without light. Any error in HSE06's gap passes into these energies. Stiff modes rule the phonons' mean energy, so the Huang–Rhys factor is a lower bound. In our tests of an earlier version of this method in GaN, emission peaks were 0.15 to 0.9 eV too low, or 4 to 26% of its gap.", "The spin isn't settled, since in the first supercell, with one unpaired electron the charge of +1 lies only about 0.05 eV higher than with three.", "These further numbers aren't settled. A state at a charge of +2 isn't counted, since this method can't put a further, loosely held hole on the same footing as the trapped first one. If it is counted, then by r²SCAN's own states, at +2, +1, 0, −1 and −2, without the trapped one, (+2/+1) lies 0.00 eV above the valence-band top.", "At a charge of 0 the second hole comes out 1.13 eV less deep than the first, but from plain r²SCAN, which tends to spread such carriers. So that charge may well lie lower, and its energy and levels aren't settled. Whether a charge more positive than 0 is stable isn't known, since that turns on an energy that this method can't give.", "These numbers aren't settled, and are only for information. With the Fermi level at the valence-band top, the formation energy came out at 8.25 eV at a charge of +1 and 9.55 eV at 0. Counted from the valence-band top, the runs put the level (+1/0) at 1.30 eV and the level (0/−1) at 1.73 eV.", "N₂ is taken as no richer than at 1000 K and 1 bar, and all else is at 0 K.", "The supercell's shape and volume were held, and the strain around this Na reaches its images, so the formation energies may be too high or too low.", "HSE06 often makes so wide a gap too narrow, by a few tenths of an eV or, in the widest, by over 2 eV, so levels may lie further from one edge or both than is given, and one just inside the true gap may be missed. The edges' error also passes into the formation energies of charged states, and of those with a shallow or localised carrier.", "The chemical potentials rest on energies at 0 K in r²SCAN, by our DFT code, of the elements, the host and any competing phases, each relaxed within its symmetry and searched for lower magnetic states in small cells. Those phases were picked from lists of known and predicted crystals by earlier calculations and learned potentials' estimates, so one may have been missed. Unmeasured cells that seem to be only the host with a little of the guest weren't counted."], "on HSE06": ["Our DFT code then relaxed the perfect cell and seven of the defect's structures in HSE06, on the same lattice. The perfect cell's atoms hardly moved. The valence-band top is the perfect cell's highest level, moved by HSE06's step from its k-point to the true top, and the gap of 5.8 eV is HSE06's by our DFT code.", "The study in r²SCAN has these doubts. At a charge of 0 the second hole comes out 1.13 eV less deep than the first, but from plain r²SCAN, which tends to spread such carriers. So that charge may well lie lower, and its energy and levels aren't settled. Whether a charge more positive than 0 is stable isn't known, since that turns on an energy that this method can't give. The hybrid started only from its structures, so a level beside a charge of 0 isn't settled here either.", "At each structure's end our DFT code searched for a lower electronic state, with the net spin free. The atoms were held in that search, so it can miss a state that is lower only once they have moved. For the states that count it found none more than 0.03 eV lower.", "With r²SCAN, VASP also relaxed the states that are stable or nearly so in a larger supercell, of 280 atoms whose images lie 13.0 Å apart, and corrected them likewise. That changed their energies by −0.11 eV at +1, +0.06 eV at 0, −0.15 eV at −1 and −0.44 eV at −2. HSE06 wasn't run in that cell, and its energies at those charges are given the same changes. A still larger cell might move a level by up to as much again, either way. Any other charge takes the change of the nearest one that was repeated without a trapped carrier. Where its own hole is spread and not trapped, that state takes the change of the one without it.", "As the Fermi level rises through the gap, the defect's charge seems to go from +1 to 0, then −1, then −2. (+1/0) isn't settled, and came out 1.09 eV above the valence-band top and 4.70 eV below the conduction-band bottom. (0/−1) isn't settled, and came out 1.61 eV above the valence-band top and 4.18 eV below the conduction-band bottom. (−1/−2) lies 2.29 eV above the valence-band top and 3.50 eV below the conduction-band bottom.", "Counting from the valence-band top, the study from r²SCAN's energies, in the same gap, has (+1/0) at 1.30 eV; (0/−1) unsettled at 1.72 eV; (−1/−2) at 2.85 eV. That study's energy at a charge of −1 isn't plain r²SCAN's, whose self-interaction tends to spread a carrier. The trapped hole's energy is taken from its orbital, as calculated in the same structure without that carrier. Not all of that study's levels are settled.", "At a charge of −2, it has 4 N at 1.88 Å, where B had 4 N at 1.56 Å. At a charge of −1, with one unpaired electron and 54% of the atoms' spin on one N, it has 4 N at 1.85 to 1.90 Å, where B had 4 N at 1.56 Å. At a charge of 0, with two unpaired electrons and 50% of the atoms' spin on two N, it has 4 N at 1.88 to 1.91 Å, where B had 4 N at 1.56 Å. At a charge of +1, with three unpaired electrons and 61% of the atoms' spin on four N, it has 4 N at 1.91 Å, where B had 4 N at 1.56 Å.", "The defect's own relaxation in HSE06 gained 0.15 eV at +2, 0.02 eV at +1, 0.04 eV at 0, 0.11 eV at −1 and 0.01 eV at −2. With self-interaction taken out, the study in r²SCAN traps a hole 2.85 eV from the valence-band top, at a charge of −1. Methods can differ by half an eV or more on such a carrier, even on one structure.", "At a charge of −1 the defect can capture an electron from the conduction-band bottom, which frees 3.50 eV. The atoms then move, by 0.8 amu^½ Å in mass-weighted distance, and give 0.63 eV to phonons, so the emission peaks at 2.86 eV. That relaxation includes its change of +0.03 eV from the first supercell to the larger one in r²SCAN, since that cell changed the two charges' energies unequally. Of the first supercell's 0.60 eV, 0.16 eV is the correction for the cell's size, mostly for the ions' polarisation beyond it. The motion and its forces are only those within the cell. By the forces that set off that motion, the phonons' mean energy is 131 meV, and so the Huang–Rhys factor is 4.8. That makes the band 0.68 eV wide at half its height in the cold, and 0.68 eV at 300 K. The two states' parabolas cross 3.2 eV up, which is the classical barrier to capture without light. Any error in HSE06's gap passes into these energies. Stiff modes rule the phonons' mean energy, so the Huang–Rhys factor is a lower bound. This hybrid's light, as it's calculated here, wasn't checked against measurement.", "HSE06 often makes so wide a gap too narrow, by a few tenths of an eV or, in the widest, by over 2 eV, so levels may lie further from one edge or both than is given, and one just inside the true gap may be missed.", "The search can miss holes that are trapped on separate anions, and the hybrid was given a further start for them only where its notes say so, on one choice of atoms. So a state with several holes may lie lower than any here, by some tenths of an eV or more, which would move or add levels on the valence band's side."], "on DD-RSH-CAM": ["Our DFT code then relaxed the perfect cell and seven of the defect's structures in DD-RSH-CAM, on the same lattice. The perfect cell's atoms hardly moved. The valence-band top is the perfect cell's highest level, moved by DD-RSH-CAM's step from its k-point to the true top, and the gap of 6.5 eV is DD-RSH-CAM's by our DFT code. DD-RSH-CAM's share of exact exchange falls from 100% at short range to 22% at long range, which is the inverse of the crystal's electronic permittivity, and is half way between at 0.3 Å.", "The study in r²SCAN has these doubts. At a charge of 0 the second hole comes out 1.13 eV less deep than the first, but from plain r²SCAN, which tends to spread such carriers. So that charge may well lie lower, and its energy and levels aren't settled. Whether a charge more positive than 0 is stable isn't known, since that turns on an energy that this method can't give. The hybrid started only from its structures, so a level beside a charge of 0 isn't settled here either.", "At each structure's end our DFT code searched for a lower electronic state, with the net spin free. The atoms were held in that search, so it can miss a state that is lower only once they have moved. For the states that count it found none more than 0.03 eV lower.", "With r²SCAN, VASP also relaxed the states that are stable or nearly so in a larger supercell, of 280 atoms whose images lie 13.0 Å apart, and corrected them likewise. That changed their energies by −0.11 eV at +1, +0.06 eV at 0, −0.15 eV at −1 and −0.44 eV at −2. DD-RSH-CAM wasn't run in that cell, and its energies at those charges are given the same changes. A still larger cell might move a level by up to as much again, either way. Any other charge takes the change of the nearest one that was repeated without a trapped carrier. Where its own hole is spread and not trapped, that state takes the change of the one without it.", "As the Fermi level rises through the gap, the defect's charge seems to go from +2 to +1, then 0, then −1, then −2. (+2/+1) isn't settled, and came out 0.37 eV above the valence-band top and 6.17 eV below the conduction-band bottom. (+1/0) isn't settled, and came out 1.57 eV above the valence-band top and 4.97 eV below the conduction-band bottom. (0/−1) isn't settled, and came out 2.06 eV above the valence-band top and 4.48 eV below the conduction-band bottom. (−1/−2) lies 2.79 eV above the valence-band top and 3.75 eV below the conduction-band bottom.", "Counting from the valence-band top, the study from r²SCAN's energies, in HSE06's gap of 5.8 eV, has (+1/0) at 1.30 eV; (0/−1) unsettled at 1.72 eV; (−1/−2) at 2.85 eV. That puts (+1/0) 4.49 eV and (−1/−2) 2.94 eV below HSE06's conduction-band bottom. That study's energy at a charge of −1 isn't plain r²SCAN's, whose self-interaction tends to spread a carrier. The trapped hole's energy is taken from its orbital, as calculated in the same structure without that carrier. Not all of that study's levels are settled.", "At a charge of −2, it has 4 N at 1.88 Å, where B had 4 N at 1.56 Å. At a charge of −1, with one unpaired electron and 60% of the atoms' spin on one N, it has 4 N at 1.85 to 1.90 Å, where B had 4 N at 1.56 Å. At a charge of 0, with two unpaired electrons and 59% of the atoms' spin on two N, it has 4 N at 1.87 to 1.92 Å, where B had 4 N at 1.56 Å. At a charge of +1, with three unpaired electrons and 65% of the atoms' spin on four N, it has 4 N at 1.89 to 1.92 Å, where B had 4 N at 1.56 Å. At a charge of +2, with two unpaired electrons and 68% of the atoms' spin on four N, it has 4 N at 1.92 Å, where B had 4 N at 1.56 Å.", "The defect's own relaxation in DD-RSH-CAM gained 0.21 eV at +2, 0.03 eV at +1, 0.11 eV at 0, 0.20 eV at −1 and 0.01 eV at −2. With self-interaction taken out, the study in r²SCAN traps a hole 2.85 eV from the valence-band top, at a charge of −1. Methods can differ by half an eV or more on such a carrier, even on one structure.", "At a charge of −1 the defect can capture an electron from the conduction-band bottom, which frees 3.75 eV. The atoms then move, by 0.9 amu^½ Å in mass-weighted distance, and give 0.71 eV to phonons, so the emission peaks at 3.03 eV. That relaxation includes its change of +0.03 eV from the first supercell to the larger one in r²SCAN, since that cell changed the two charges' energies unequally. Of the first supercell's 0.68 eV, 0.15 eV is the correction for the cell's size, mostly for the ions' polarisation beyond it. The motion and its forces are only those within the cell. By the forces that set off that motion, the phonons' mean energy is 131 meV, and so the Huang–Rhys factor is 5.5. That makes the band 0.72 eV wide at half its height in the cold, and 0.72 eV at 300 K. The two states' parabolas cross 3.2 eV up, which is the classical barrier to capture without light. Any error in DD-RSH-CAM's gap passes into these energies. Stiff modes rule the phonons' mean energy, so the Huang–Rhys factor is a lower bound. This hybrid's light, as it's calculated here, wasn't checked against measurement.", "The search can miss holes that are trapped on separate anions, and the hybrid was given a further start for them only where its notes say so, on one choice of atoms. So a state with several holes may lie lower than any here, by some tenths of an eV or more, which would move or add levels on the valence band's side."]}, "run_times": ["HSE06 single point, with a search for lower states, in our DFT code, 2 runs (128 atoms): 197 to 256 s each on 8 vCPUs (AMD EPYC, Intel Xeon).", "HSE06 relaxation, with a search for lower states, in our DFT code, 8 runs (128 atoms): 89 to 3,443 s each on 8 vCPUs (AMD EPYC, Intel Xeon).", "HSE06 band edges of the host in our DFT code (2 atoms): 5 s on 16 vCPUs (AMD EPYC).", "DD-RSH-CAM single point, with a search for lower states, in our DFT code, 2 runs (128 atoms): 269 to 286 s each on 8 vCPUs (Intel Xeon).", "DD-RSH-CAM relaxation, with a search for lower states, in our DFT code, 8 runs (128 atoms): 183 to 6,141 s each on 8 vCPUs (AMD EPYC, Intel Xeon).", "DD-RSH-CAM band edges of the host in our DFT code (2 atoms): 8 s on 16 vCPUs (AMD EPYC).", "HSE06 single point of a reference in our DFT code, 2 runs (1 to 12 atoms): 16 to 19 s each on 8 vCPUs (AMD EPYC).", "r²SCAN single point, with a search for lower states, in our DFT code, 5 runs (128 atoms): 82 to 142 s each on 8 vCPUs (AMD EPYC, Intel Xeon).", "r²SCAN single point of a reference in our DFT code, 2 runs (1 to 12 atoms): 2 to 3 s each on 8 vCPUs (AMD EPYC)."]}